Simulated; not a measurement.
{"formula": "NaNiPaSe3", "space_group": "Cmcm", "property": "band gap", "method": {"name": "HSE06, without phonons or spin–orbit coupling, but for the values that name the coupling", "program": "dft", "known_error": "In our three tests on gaps that end in an empty f level, HSE06 without spin–orbit coupling lay 0 to 1.1 eV above the measured optical gap."}, "notes": ["HSE06's band edges were sought on its k-mesh, at points where the ground state's bands lie at or near their edges, and where its own levels pointed to a narrower gap. So a place that symmetry doesn't fix is usually taken from those bands, and is only rough.", "The change that spin–orbit coupling makes to the gap is from HSE06 made self-consistent with it.", "Coordinates of k are in the reciprocal axes of the conventional cell.", "The remaining notes are on the crystal's structure and ground state.", "Few compounds of Pa have been made, so a missing competing phase is likelier than usual."], "structure": {"cell": {"a": 3.96, "b": 13.62, "c": 10.326}, "sites": [["Na", "4c", 0, 0.2477, 0.25], ["Ni", "4c", 0, 0.5227, 0.25], ["Pa", "4a", 0, 0, 0], ["Se", "4c", 0, 0.9203, 0.25], ["Se", "8f", 0, 0.3645, 0.5745]], "relaxed_in": "r²SCAN", "starting_structure": "a calculated one from the Alexandria database"}, "values": {"band_gap_eV": 1.33, "gap_type": "indirect", "valence_top_at": "zone-boundary point k = (0, 1, 0)", "conduction_bottom_at": "near k = (0.33, 1, 0)", "least_direct_gap_eV": 1.37, "least_direct_gap_at": "zone-boundary point k = (0, 1, 0)", "band_gap_with_spin_orbit_eV": 1.2, "least_direct_gap_with_spin_orbit_eV": 1.28}, "ground_state": {"method": "r²SCAN", "program": "dft", "energy_above_hull_meV_per_atom": 0, "band_gap_eV": 0.51, "band_gap_with_spin_orbit_eV": 0.36, "magnetic_order": "none"}, "notes_on_the_results": {"notes": ["The coupling changes the ground state's gap by at most a third, and on average narrows its direct gaps by under a third of the least one, so the bands are taken not to be inverted by it."]}, "run_times": {"this_property": ["HSE06 single point with band energies, 2 runs (12 atoms): 92 s (20 k-points, bands at 4 k-points) and 4.7 min (81 k-points, bands at 5 k-points) on 16 vCPUs (Intel Xeon).", "HSE06 single point (12 atoms, 48 k-points): 97 s on 16 vCPUs (Intel Xeon).", "HSE06+SOC single point (12 atoms, 48 k-points): 2.5 h on 16 vCPUs (Intel Xeon).", "Together these used 42 vCPU-hours."]}}